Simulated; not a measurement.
{"formula": "ScFe4Ge2", "space_group": "P4_2/mnm", "property": "orbital make-up of the electronic states", "method": {"name": "r²SCAN, with Löwdin's projections of the states", "program": "our DFT code", "known_error": "In our tests on 61 crystals, our DFT code and VASP agreed within 0.05 eV on a centre and 1 point on a share nine times in ten, but another choice of orbitals often changes a share by 10 to 60% of itself, and typically moves a centre by 0.1 eV, or by 0.3 for an early metal's d and 0.7 for a metal's p."}, "notes": ["Our DFT code projects the states on free atoms' orbitals, made orthogonal by Löwdin's method, and our own script averages over energy, so counts and shares are approximate.", "A shell's centre is the mean energy of the middle 80% of its filled states, over all its element's atoms, and its marks are the means around their 10% and 90% points. Its count includes its share of the bonds, so a formally empty shell has one too.", "Energies are from the Fermi level, and states are counted down to −12 eV, or −17 for Sc 3d, Ge 4s and Ge 4p. A shell may have gaps between its marks, so its centre is a mean and needn't be a level. Weight in a distant band can pull a mark far out, and the centre too.", "Densities of states are of both spins, and are converged to about 5%, except beside narrow peaks and in dips. Those at the Fermi level are averaged over about 0.1 eV, so beside a steep edge they take in its tail.", "The rest of the states lies in shells that aren't named, such as most elements' outer s, or in no orbital, as between the atoms. Most metals' empty p shells aren't projected on, so their neighbours' counts and shares take in part of that weight.", "The d shell of Sc is wide enough to take in part of the neighbours' states, so its weight in the filled states and at the Fermi level can be too high.", "The remaining notes are on the crystal's structure and ground state.", "r²SCAN puts the magnetic metals Cr, Fe and Co too low in energy beside many of their compounds, so one that has been made can seem unstable, most of all where that element is among its competing phases.", "r²SCAN can give a metal moments that are too large, or that the real one lacks, and can choose the wrong order."], "caution": "The crystal's structure or ground state is in some doubt; see the notes after the results.", "values": {"filled_shells": {"Sc 3d": {"electrons_per_atom": 1.9, "centre_eV": -2.05, "lower_mark_eV": -6.6, "upper_mark_eV": -0.3}, "Fe 3d": {"electrons_per_atom": 6.8, "centre_eV": -2.71, "lower_mark_eV": -4.6, "upper_mark_eV": -0.8}, "Ge 4s": {"electrons_per_atom": 1.4, "centre_eV": -9.59, "lower_mark_eV": -10.7, "upper_mark_eV": -5.2}, "Ge 4p": {"electrons_per_atom": 3.4, "centre_eV": -3.65, "lower_mark_eV": -5.9, "upper_mark_eV": -1.1}}, "states_at_the_fermi_level_per_eV_per_atom": 0.62, "mean_states_per_eV_per_atom_in_ranges_from_the_fermi_level": {"−1.5 to 0 eV": 0.86, "−0.3 to 0 eV": 0.62, "0 to 0.3 eV": 0.57, "0 to 1.5 eV": 0.75}, "shares_at_the_fermi_level_percent": {"Fe 3d": 67, "Sc 3d": 16, "Ge 4p": 8, "Ge 4s": 1, "the rest": 8}, "states_at_the_fermi_level_per_eV_per_atom_of_its_element": {"Sc 3d": 0.71, "Fe 3d": 0.74, "Ge 4s": 0.013, "Ge 4p": 0.17}}, "structure": {"cell": {"a": 7.052, "c": 3.997}, "sites": [["Sc", "2a", 0, 0, 0], ["Fe", "8i", 0.1407, 0.6006, 0], ["Ge", "4f", 0.29, 0.29, 0]], "relaxed_in": "r²SCAN", "starting_structure": "a calculated one, made by putting other elements into a structure from the Materials Project or the Crystallography Open Database and relaxing it with the learned potential PET-OMat"}, "ground_state": {"method": "r²SCAN", "program": "our DFT code", "energy_above_hull_meV_per_atom": 74, "magnetic_order": "antiferromagnetic"}, "notes_on_the_results": {"notes": ["Within 1.5 eV of the Fermi level the density of states, per eV and atom and averaged over about 0.1 eV, is highest (1.24) at −1.20 eV. Within 1.5 eV of the Fermi level it is lowest (0.52) at +0.20 eV.", "The remaining notes are on the crystal's structure and ground state.", "In its magnetic order, a distortion shifts atoms by up to 0.03 Å, which is averaged out in the structure that is given."]}, "run_times": {"this_property": ["Our DFT code, r²SCAN single point with density of states (28 atoms, 6×6×6 k-mesh, 11×11×11 k-mesh for the density of states, spin-polarised): 5.6 min on 16 vCPUs (AMD EPYC)."]}}